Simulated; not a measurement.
{"film": "amorphous In–Al–Zn oxide (In:Al:Zn = 3:1:2)", "defect": "one added H", "series": "Added H atoms in amorphous In–Al–Zn oxide (In:Al:Zn = 3:1:2), from site to site", "method": "Plane-wave PAW DFT in our DFT code, at the one k-point (¼, ¼, ¼) and at the film's own fixed lattice. r²SCAN found the structures, with the middle of a smooth cutoff at 330 eV in the searches and then at 540 eV. HSE06, DD-PBE0 and HISS are single points at those structures, at 510 eV. DD-PBE0 has 1/ε∞ = 0.274 of exact exchange, by the film's calculated ε∞, and HISS is a double range-separated hybrid. An even number of electrons was relaxed without spin, and then tested for a lower magnetic state in r²SCAN, but in the hybrids only at saddles with a narrow gap. \"HSE06, relaxed\" is no single point, but has each structure converged again in HSE06. At each charge DFT relaxed starting structures about the site, and for a full shell that stayed there a learned potential proposed more. The lowest form at the site was taken, which needn't be the lowest in the cell. Where hops were searched, it then settled, step by step, into any lower minimum that it reaches with its electrons kept, either over less than 0.2 eV or, if that minimum is no hop away, by a way no higher than its lowest hop. Values are for the settled form unless they say otherwise. H was searched throughout one sphere, of radius 3.5 Å about an O, so its forms lie at different places. At +1 it's a hydroxyl. At −1 it was searched as H⁻ on metal, and separately as a hydroxyl beside two electrons that metals trap within 4.2 Å of the H, and a level takes the lower of those in each method unless it says otherwise. That second search mostly began by drawing two metals together as the O between them made way, or by making room for a lone pair on any Sn, Sb or Ge. It had no learned potential, hops or settling, so how fast its form arises is unknown, and charge 0 wasn't started from it. A hop moves an O or H by over 1.5 Å to another site, or changes what an H is bonded to. It keeps any trapped electrons at every minimum and saddle on its way, and in r²SCAN has a barrier back of at least 0.15 eV. Its barrier is r²SCAN's highest saddle over the start, with no zero-point energy or correction for images. Where it has several, those within 0.1 eV of that one were tested too, and some lower ones, as where its prefactor is large. Its rate adds the waiting time over any of them that lengthens the wait by a quarter or more in some method. An untested one may still be the slowest. A rate is along that one way, and counts no time in any minimum but the start. A hop's end may fall further. A single hop may be undone, so these aren't the activation energies of diffusion. Climbing-image nudged elastic bands (NEBs) ran towards the likeliest neighbouring minima. A saddle was sought at each hump, and any that converged was relaxed down both sides, until saddles, or NEBs with no hump, joined the two ends, or a few rounds had run. The lowest hops found are given, with each sort of end in turn. Rates are from harmonic transition-state theory with quantum modes and no thermal expansion, times Skodje and Truhlar's tunnelling factor for a parabolic barrier. A prefactor is one saddle's rate divided by exp(−barrier/kT), so it includes the zero-point energy, which the barrier leaves out. Every method's rate has r²SCAN's prefactor, in which any other mode within 15 cm⁻¹ of zero counts as 15. The modes are the whole cell's, at the lower cutoff. Structures and charges are r²SCAN's. A metal counts as bonded to O and to H within 2.65 and 2.45 Å for In, 2.35 and 2.2 Å for Al and 2.5 and 2.25 Å for Zn. A bond to O is broken or made if it passes that by 0.15 Å on both sides. Coordinates are in Å from the O, the vacant site, the H or the middle of two H.", "film's_making": "The film is modelled by 6 cubic and periodic cells of 154 atoms, with no surface and no hydrogen of their own. They're fully oxidised (In at +3, Al at +3, Zn at +2), so no cation dopes them, and they have no carriers. A learned potential cooled each from a melt, at 30 K/ps from 1,900 to 700 K, at no pressure. Its cations began mixed at random, and cells so small can't show whether they would separate. r²SCAN relaxed the cells to zero pressure, though a cube keeps a shear stress, mostly of 1 to 2 GPa, and aged them: it put a vacancy (neutral, and +2) or a proton at each O, or a hydride beside each metal atom, relaxed, undid that and relaxed again, and kept forms that were over 0.04 eV lower with no O–O or metal–metal bond. A wider search can still find lower ones. A sputtered or ALD film isn't made so, and its structure may differ.", "known_errors": "A random sample of defects was repeated, across some tens of amorphous oxides of In or Sn with various other cations. At the same structures, 55 r²SCAN barriers differed in VASP by 0.04 eV (root mean square; 5% of their mean). Against the RPA at the same structures, 227 barriers differed by 14% of their mean in r²SCAN, 8% in HSE06, 7% in DD-PBE0 and 18% in HISS (root mean squares). On average r²SCAN's were 7% lower, and HISS's 7% higher. The following tests are of the same methods in amorphous In–Ga–Zn oxides, and not in this film. At 34 sites r²SCAN's search was repeated with twice the effort and another seed. Of their 50 lowest barriers, 37 stayed within 0.05 eV. The rest moved by a median of 24%, and three several-fold, mostly as the defect began in another form. At the full cutoff and with opposite finite differences, 12 hops' r²SCAN prefactors moved by 0.08 of a decade (root mean square; 20%), but the harmonic approximation itself wasn't tested. Converged again in cells eight times as large, in r²SCAN at the lower cutoff, 61 barriers moved by 0.10 eV (root mean square; 12% of their mean), and most where the defect rearranges the film widely. Nine more had saddles whose filled level lay over r²SCAN's conduction edge or within 0.3 eV of it, and at least four of those ionised. Even with their electrons kept at the defect, the nine fell by 25% on average (17% in HSE06 at those structures), and two by over 75%. ", "lab_check": "Nothing that this method gives for defects in this film has been checked against measurements. Against six measured amorphous oxides with Sn or Mg, HSE06's gaps were on average 31% too narrow, and HISS's and DD-PBE0's 12 and 15% off (root mean squares). What follows is of the same method in oxides of In, Ga and Zn alone. We found no measurement of single hops in a film, or of H⁻'s, so only H⁺'s long-range diffusion was tested. For H⁺ in crystalline In₂O₃, HSE06's diffusivity at 450 °C was 6 times the measured one, within our bar of 30 times, but its activation energy was 44% (0.21 eV) too high, which misses our bar of 25%. In amorphous InGaZnO₄, HSE06's diffusivity (a geometric mean of eight cells) was off from four measured ones by a factor of 12 (from the logarithms' root mean square), within the bar of 30, being about 12 times too low at 100 °C and 19 times too high at 400. Its activation energy was 54% (0.44 eV) over the slope through those four, which misses the bar of 25%, and the other methods' were 46 to 68% over. The search was widened after the first comparison, in which HSE06 had a factor of 14 and 61%. The four are from one study, by way of a later paper's figure, of films rich in H whose ratio we took to be 1:1:1, and don't lie on one line: deuterium's slope up to 200 °C is 0.89 eV, and H's from 300 °C is 1.29. In crystalline ZnO, where we set no bar as measured slopes disagree, HSE06's diffusivity at 300 °C was about 85 times two measured ones, which traps may lower. Models of films' anneals and transistors' drift that were built on like calculations have missed their tests against measurements.", "cell": {"atoms": "In33 Al11 Zn22 O88", "side_Å": 12.41, "film's_density_g/cm³": 5.88}, "site": "cell 6, site 123, an O that was chosen at random, apart from its cell's others", "charges": [{"charge": "+1", "start": {"hydrogen_is": "a hydroxyl", "hydrogen": [{"nearest_O_Å": 0.979, "next_O_Å": 2.12, "between_those_O_Å": 3.08, "nearest_O's_metals": "In at 2.22 Å (5 O), In at 2.27 Å (6 O), In at 2.44 Å (6 O)", "Bader_charge_e": 0.6}]}, "search": "27 relaxations at neighbouring places, 46 NEBs and 49 saddles, after pooling with another search in this cell", "hops": [{"hop": "the proton moves to another O", "saddles_on_the_way": 1, "H_moves_Å": [1.58], "film's_change": {"furthest_move": "O by 0.73 Å", "move_over_0.5_Å": "1 O", "bonds_broken": "1 In–O and 1 Zn–O"}, "saddle": {"its_unstable_mode_moves_most": "H", "hydrogen": [{"nearest_O_Å": 1.188, "next_O_Å": 1.27, "between_those_O_Å": 2.39, "nearest_O's_metals": "Al at 1.78 Å (4 O), In at 2.18 Å (5 O), In at 2.46 Å (6 O)", "Bader_charge_e": 0.62}], "atoms_within_3.5_Å_of_the_moving_H_xyz": "H 0.00 0.00 0.00; O 0.70 0.07 -0.96; O -0.96 0.39 0.74; In -1.63 0.77 -1.33; Al 2.24 0.79 -0.45; O 0.50 -2.48 1.01; In -0.10 2.39 1.45; O -0.99 2.70 -0.54; O 1.71 2.38 0.20; O 2.94 -0.04 0.94; In -2.39 -0.51 2.06; In 1.18 -0.73 -2.92; O -0.80 -2.65 -1.80; O -0.97 -0.01 -3.25; Al 0.26 -3.34 -0.58; In 1.97 -1.72 2.21", "imaginary_wavenumber_cm⁻¹": 997}, "end": {"hydrogen_is": "a hydroxyl", "hydrogen": [{"nearest_O_Å": 0.982, "next_O_Å": 2.08, "between_those_O_Å": 3.04, "nearest_O's_metals": "Al at 1.81 Å (4 O), In at 2.22 Å (5 O), In at 2.49 Å (6 O)", "Bader_charge_e": 0.62}]}, "end_over_the_start_eV": {"r²SCAN": 0.45, "HSE06": 0.35, "DD-PBE0": 0.33, "HISS": 0.21}, "barrier_eV": {"r²SCAN": 0.69, "HSE06": 0.62, "DD-PBE0": 0.62, "HISS": 0.57}, "barrier's_range_across_methods": {"eV": 0.12, "percent_of_their_mean": 20}, "zero-point_change_eV": -0.08, "rates": {"100 °C": {"prefactor_THz": 57.0, "log10_of_the_rate_per_second": {"r²SCAN": 4.4, "HSE06": 5.4, "DD-PBE0": 5.4, "HISS": 6.1}, "range_in_decades": 1.7, "H's_rate_over_D's": 5.3}, "250 °C": {"prefactor_THz": 17.0, "log10_of_the_rate_per_second": {"r²SCAN": 6.6, "HSE06": 7.3, "DD-PBE0": 7.3, "HISS": 7.8}, "range_in_decades": 1.2, "H's_rate_over_D's": 3.2}, "400 °C": {"prefactor_THz": 9.3, "log10_of_the_rate_per_second": {"r²SCAN": 7.8, "HSE06": 8.4, "DD-PBE0": 8.4, "HISS": 8.7}, "range_in_decades": 0.9, "H's_rate_over_D's": 2.5}}}, {"hop": "the proton moves to another O", "saddles_on_the_way": 3, "at_the_highest": "H turns on its O", "H_moves_Å": [2.69], "film's_change": {"furthest_move": "In by 1.20 Å", "move_over_0.5_Å": "2 In and 7 O", "bonds_broken": "4 In–O and 5 Zn–O", "bonds_made": "4 In–O and 2 Zn–O"}, "saddle": {"its_unstable_mode_moves_most": "H", "hydrogen": [{"nearest_O_Å": 0.96, "next_O_Å": 2.2, "between_those_O_Å": 2.84, "nearest_O's_metals": "In at 2.09 Å (5 O), In at 2.13 Å (5 O)", "Bader_charge_e": 0.55}], "atoms_within_3.5_Å_of_the_moving_H_xyz": "H 0.00 0.00 0.00; O -0.66 -0.69 0.10; O -0.45 1.97 -0.88; In 0.43 1.99 1.05; In -0.82 -1.20 -1.92; O 2.07 1.33 -0.22; O 1.26 -0.86 -1.97; Al 2.64 -0.12 -1.13; In -2.07 -1.20 1.62; O -0.60 -0.85 3.04; Zn 1.16 2.67 -1.66; O 0.98 -3.25 0.41; O -1.28 2.28 2.25", "imaginary_wavenumber_cm⁻¹": 561}, "end": {"hydrogen_is": "a hydroxyl", "hydrogen": [{"nearest_O_Å": 0.991, "next_O_Å": 1.68, "between_those_O_Å": 2.55, "nearest_O's_metals": "Zn at 2.00 Å (4 O), In at 2.08 Å (5 O), In at 2.33 Å (6 O)", "Bader_charge_e": 0.61}]}, "end_over_the_start_eV": {"r²SCAN": 0.44, "HSE06": 0.36, "DD-PBE0": 0.35, "HISS": 0.23}, "barrier_eV": {"r²SCAN": 0.97, "HSE06": 0.84, "DD-PBE0": 0.82, "HISS": 0.65}, "barrier's_range_across_methods": {"eV": 0.31, "percent_of_their_mean": 38}, "zero-point_change_eV": 0.01, "rates": {"100 °C": {"prefactor_THz": 6.0, "log10_of_the_rate_per_second": {"r²SCAN": -0.3, "HSE06": 1.4, "DD-PBE0": 1.7, "HISS": 4.0}, "range_in_decades": 4.2, "H's_rate_over_D's": 1.6}, "250 °C": {"prefactor_THz": 6.6, "log10_of_the_rate_per_second": {"r²SCAN": 3.5, "HSE06": 4.7, "DD-PBE0": 4.9, "HISS": 6.5}, "range_in_decades": 3.0, "H's_rate_over_D's": 1.5}, "400 °C": {"prefactor_THz": 7.1, "log10_of_the_rate_per_second": {"r²SCAN": 5.6, "HSE06": 6.6, "DD-PBE0": 6.7, "HISS": 8.0}, "range_in_decades": 2.4, "H's_rate_over_D's": 1.4}}}, {"hop": "the proton moves to another O", "saddles_on_the_way": 3, "H_moves_Å": [3.12], "film's_change": {"furthest_move": "O by 1.28 Å", "move_over_0.5_Å": "12 O, 3 In and 1 Zn", "bonds_broken": "7 In–O, 1 Al–O and 5 Zn–O", "bonds_made": "4 In–O and 4 Zn–O"}, "saddle": {"its_unstable_mode_moves_most": "In", "hydrogen": [{"nearest_O_Å": 1.015, "next_O_Å": 1.68, "between_those_O_Å": 2.69, "nearest_O's_metals": "In at 2.16 Å (5 O), In at 2.23 Å (6 O), In at 2.25 Å (5 O)", "Bader_charge_e": 0.6}], "moving_O's_metals": "In at 2.09 Å (4 O), In at 2.10 Å (6 O), In at 2.20 Å (7 O)", "atoms_within_3.5_Å_of_the_moving_O_xyz": "O 0.00 0.00 0.00; In 0.46 -1.68 -1.15; In -0.76 0.08 1.96; In -1.20 1.35 -1.26; O -1.60 1.85 1.01; O -1.30 -0.95 -2.11; O 2.24 -0.58 -1.54; Zn -2.54 -1.46 -0.75; Zn 2.08 1.77 1.43; O 0.28 -1.63 2.63; Zn 1.96 1.21 -2.24; O 2.88 0.06 1.52; O 1.24 3.02 0.00; Al 3.23 -0.66 -0.05; O -1.70 -2.74 0.71; O -3.20 0.47 -0.70; O 0.38 2.26 -2.52; Zn -0.23 3.16 1.30", "imaginary_wavenumber_cm⁻¹": 29}, "end": {"hydrogen_is": "a hydroxyl", "hydrogen": [{"nearest_O_Å": 0.994, "next_O_Å": 1.73, "between_those_O_Å": 2.73, "nearest_O's_metals": "In at 2.09 Å (5 O), In at 2.14 Å (6 O), In at 2.36 Å (6 O)", "Bader_charge_e": 0.6}]}, "end_over_the_start_eV": {"r²SCAN": 0.74, "HSE06": 0.57, "DD-PBE0": 0.53, "HISS": 0.29}, "barrier_eV": {"r²SCAN": 1.02, "HSE06": 0.89, "DD-PBE0": 0.86, "HISS": 0.71}, "barrier's_range_across_methods": {"eV": 0.31, "percent_of_their_mean": 36}, "zero-point_change_eV": 0.05, "rates": {"100 °C": {"prefactor_THz": 0.6, "log10_of_the_rate_per_second": {"r²SCAN": -2.0, "HSE06": -0.2, "DD-PBE0": 0.1, "HISS": 2.2}, "range_in_decades": 4.2, "H's_rate_over_D's": 1.1}, "250 °C": {"prefactor_THz": 0.76, "log10_of_the_rate_per_second": {"r²SCAN": 2.1, "HSE06": 3.3, "DD-PBE0": 3.6, "HISS": 5.1}, "range_in_decades": 3.0, "H's_rate_over_D's": 1.1}, "400 °C": {"prefactor_THz": 0.81, "log10_of_the_rate_per_second": {"r²SCAN": 4.3, "HSE06": 5.3, "DD-PBE0": 5.4, "HISS": 6.6}, "range_in_decades": 2.3, "H's_rate_over_D's": 1.1}}}, {"hop": "the proton moves to another O", "saddles_on_the_way": 2, "H_moves_Å": [2.61], "film's_change": {"furthest_move": "In by 1.02 Å", "move_over_0.5_Å": "2 In, 9 O and 1 Al", "bonds_broken": "5 In–O, 1 Al–O and 4 Zn–O", "bonds_made": "5 In–O, 1 Al–O and 2 Zn–O"}, "saddle": {"its_unstable_mode_moves_most": "H", "hydrogen": [{"nearest_O_Å": 1.203, "next_O_Å": 1.25, "between_those_O_Å": 2.41, "nearest_O's_metals": "Al at 1.92 Å (5 O), Zn at 2.03 Å (5 O), In at 2.15 Å (6 O)", "Bader_charge_e": 0.61}], "atoms_within_3.5_Å_of_the_moving_H_xyz": "H 0.00 0.00 0.00; O 1.01 0.64 -0.09; O -1.22 -0.25 0.09; In -0.39 1.96 0.86; O 0.60 -0.91 -2.20; Al 2.06 -0.42 -1.30; In -1.43 -0.92 -1.91; O -1.12 2.21 -1.13; Zn 2.35 0.83 1.43; O 2.90 -0.99 0.16; O 0.31 -3.05 0.34; In -2.64 -1.04 1.42; O 0.88 1.78 2.62; O -1.29 -0.68 2.97; In 1.84 -2.33 1.52", "imaginary_wavenumber_cm⁻¹": 930}, "end": {"hydrogen_is": "a hydroxyl", "hydrogen": [{"nearest_O_Å": 0.986, "next_O_Å": 1.8, "between_those_O_Å": 2.73, "nearest_O's_metals": "Zn at 2.17 Å (4 O), In at 2.22 Å (6 O), Zn at 2.24 Å (5 O)", "Bader_charge_e": 0.58}]}, "end_over_the_start_eV": {"r²SCAN": 0.94, "HSE06": 0.84, "DD-PBE0": 0.84, "HISS": 0.77}, "barrier_eV": {"r²SCAN": 1.25, "HSE06": 1.16, "DD-PBE0": 1.16, "HISS": 1.1}, "barrier's_range_across_methods": {"eV": 0.15, "percent_of_their_mean": 13}, "zero-point_change_eV": -0.09, "rates": {"100 °C": {"prefactor_THz": 170.0, "log10_of_the_rate_per_second": {"r²SCAN": -2.6, "HSE06": -1.4, "DD-PBE0": -1.4, "HISS": -0.6}, "range_in_decades": 2.0, "H's_rate_over_D's": 4.9}, "250 °C": {"prefactor_THz": 56.0, "log10_of_the_rate_per_second": {"r²SCAN": 1.7, "HSE06": 2.6, "DD-PBE0": 2.6, "HISS": 3.2}, "range_in_decades": 1.4, "H's_rate_over_D's": 3.0}, "400 °C": {"prefactor_THz": 31.0, "log10_of_the_rate_per_second": {"r²SCAN": 4.2, "HSE06": 4.8, "DD-PBE0": 4.8, "HISS": 5.3}, "range_in_decades": 1.1, "H's_rate_over_D's": 2.4}}}], "notes": ["The search ended while the defect was still finding lower forms, so few of this one's hops were tried.", "At the start, relaxing in HSE06 led to another structure, with a move of 0.6 Å, so that has no value."]}, {"charge": "−1", "start": {"hydrogen_is": "H on metal", "hydrogen": [{"nearest_O_Å": 2.434, "its_metals": "In at 1.75 Å (4 O), In at 1.98 Å (5 O)", "Bader_charge_e": -0.42}]}, "search": "22 relaxations at neighbouring places, 14 NEBs and 19 saddles", "hops": [{"hop": "from H on metal to a hydroxyl", "saddles_on_the_way": 1, "H_moves_Å": [2.13], "film's_change": {"furthest_move": "In by 0.36 Å", "bonds_made": "1 In–O"}, "saddle": {"its_unstable_mode_moves_most": "H", "hydrogen": [{"nearest_O_Å": 1.496, "its_metals": "In at 1.84 Å (4 O), Zn at 2.10 Å (4 O)", "Bader_charge_e": -0.09}], "atoms_within_3.5_Å_of_the_moving_H_xyz": "H 0.00 0.00 0.00; O 0.59 -0.65 -1.21; In -1.17 1.33 0.51; Zn 1.93 0.62 -0.53; In 1.05 -0.24 2.34; O 0.15 -2.05 1.65; In 0.08 -2.62 -0.41; O -1.23 1.68 -1.67; O 2.72 -0.48 0.97; O 1.39 2.61 -0.25; O -2.66 -0.85 -1.25; O -2.95 0.43 1.30; Al -2.21 0.38 -2.37; O 1.60 1.90 2.40", "imaginary_wavenumber_cm⁻¹": 1034}, "end": {"hydrogen_is": "a hydroxyl", "hydrogen": [{"nearest_O_Å": 0.971, "next_O_Å": 1.91, "between_those_O_Å": 2.84, "nearest_O's_metals": "Zn at 2.04 Å (4 O), In at 2.34 Å (6 O), In at 2.37 Å (6 O)", "Bader_charge_e": 0.55}], "trapped_electrons": {"of_the_highest_filled_level": "In with 4 O has 24% (and gains 0.73 e), In with 5 O has 10% (and gains 0.29 e)", "closest_of_those_metals": "In–In at 2.94 Å, against 3.46 in the perfect film"}}, "end_over_the_start_eV": {"r²SCAN": -0.54, "HSE06": -0.64, "DD-PBE0": -0.61, "HISS": -0.46, "HSE06, relaxed": -0.64}, "barrier_eV": {"r²SCAN": 0.62, "HSE06": 0.66, "DD-PBE0": 0.69, "HISS": 0.85, "HSE06, relaxed": 0.66}, "barrier's_range_across_methods": {"eV": 0.23, "percent_of_their_mean": 32}, "zero-point_change_eV": -0.08, "rates": {"100 °C": {"prefactor_THz": 250.0, "log10_of_the_rate_per_second": {"r²SCAN": 6.0, "HSE06": 5.5, "DD-PBE0": 5.0, "HISS": 3.0, "HSE06, relaxed": 5.5}, "range_in_decades": 3.0, "H's_rate_over_D's": 3.0}, "250 °C": {"prefactor_THz": 110.0, "log10_of_the_rate_per_second": {"r²SCAN": 8.0, "HSE06": 7.7, "DD-PBE0": 7.3, "HISS": 5.9, "HSE06, relaxed": 7.6}, "range_in_decades": 2.2, "H's_rate_over_D's": 2.0}, "400 °C": {"prefactor_THz": 73.0, "log10_of_the_rate_per_second": {"r²SCAN": 9.2, "HSE06": 8.9, "DD-PBE0": 8.7, "HISS": 7.5, "HSE06, relaxed": 8.9}, "range_in_decades": 1.7, "H's_rate_over_D's": 1.8}}, "notes": ["At the end, in r²SCAN, the highest filled level lies over the conduction edge or within 0.3 eV of it, so in a larger cell the band may take its electrons."]}, {"hop": "H moves among the metals", "saddles_on_the_way": 1, "H_moves_Å": [4.6], "film's_change": {"furthest_move": "O by 1.70 Å", "move_over_0.5_Å": "9 O", "bonds_broken": "5 In–O and 2 Zn–O", "bonds_made": "4 In–O, 1 Al–O and 6 Zn–O"}, "saddle": {"its_unstable_mode_moves_most": "H", "hydrogen": [{"nearest_O_Å": 2.21, "its_metals": "In at 1.96 Å (5 O), In at 2.17 Å (5 O), In at 2.41 Å (6 O)", "Bader_charge_e": -0.46}], "atoms_within_3.5_Å_of_the_moving_H_xyz": "H 0.00 0.00 0.00; In 0.01 1.88 -0.56; In 1.28 -1.34 -1.12; O 1.85 0.80 -0.90; O -1.86 1.33 0.36; In -2.29 -0.66 -0.40; O 1.79 -1.42 0.96; O -1.57 -1.11 1.62; O -1.36 0.03 -2.20; O -0.80 -2.23 -1.12; In 2.42 0.58 1.30; In -1.41 1.00 2.42; O 0.79 1.16 2.63; In 0.19 -2.20 2.07", "imaginary_wavenumber_cm⁻¹": 108}, "end": {"hydrogen_is": "H on metal", "hydrogen": [{"nearest_O_Å": 2.331, "its_metals": "In at 1.79 Å (5 O), Al at 1.91 Å (4 O)", "Bader_charge_e": -0.51}]}, "end_over_the_start_eV": {"r²SCAN": 0.47, "HSE06": 0.27, "DD-PBE0": 0.27, "HISS": 0.3, "HSE06, relaxed": 0.25}, "barrier_eV": {"r²SCAN": 1.33, "HSE06": 1.3, "DD-PBE0": 1.3, "HISS": 1.39, "HSE06, relaxed": 1.3}, "barrier's_range_across_methods": {"eV": 0.1, "percent_of_their_mean": 7}, "zero-point_change_eV": -0.02, "rates": {"100 °C": {"prefactor_THz": 6.4, "log10_of_the_rate_per_second": {"r²SCAN": -5.1, "HSE06": -4.7, "DD-PBE0": -4.8, "HISS": -6.0, "HSE06, relaxed": -4.7}, "range_in_decades": 1.3, "H's_rate_over_D's": 1.3}, "250 °C": {"prefactor_THz": 5.8, "log10_of_the_rate_per_second": {"r²SCAN": 0.0, "HSE06": 0.3, "DD-PBE0": 0.2, "HISS": -0.6, "HSE06, relaxed": 0.3}, "range_in_decades": 0.9, "H's_rate_over_D's": 1.2}, "400 °C": {"prefactor_THz": 5.4, "log10_of_the_rate_per_second": {"r²SCAN": 2.8, "HSE06": 3.0, "DD-PBE0": 3.0, "HISS": 2.3, "HSE06, relaxed": 3.0}, "range_in_decades": 0.7, "H's_rate_over_D's": 1.2}}}]}], "note_on_the_runs": "A run of rough relaxations has up to four, with the time of all and the steps of the longest.", "run_times": ["rough r²SCAN relaxations of a search, in our DFT code, 14 runs (155 atoms): 171 to 1,290 s each on 4 vCPUs (AMD EPYC, Intel Xeon).", "rough r²SCAN bands, with their saddles and descents, in our DFT code, 60 runs (155 atoms): 119 to 3,563 s each on 4 vCPUs (AMD EPYC, Intel Xeon).", "r²SCAN saddle search and single point, in our DFT code, 7 runs (155 atoms): 141 to 770 s each on 8 vCPUs (AMD EPYC, Intel Xeon).", "a rough r²SCAN saddle and its descents, in our DFT code, 2 runs (155 atoms): 200 to 566 s each on 4 vCPUs (AMD EPYC, Intel Xeon).", "single points in HSE06, DD-PBE0, HISS, with the search for lower states, in our DFT code, 12 runs (155 atoms): 36 to 65 s each on one H100.", "HSE06 saddle search and single point, in our DFT code, 6 runs (155 atoms): 25 to 59 s each on one H100.", "r²SCAN relaxation and single point, in our DFT code, 6 runs (155 atoms): 132 to 462 s each on 8 vCPUs (AMD EPYC, Intel Xeon).", "HSE06 relaxation and single point, in our DFT code, 6 runs (155 atoms): 21 to 31 s each on one H100.", "the whole cell's rough r²SCAN force constants, by finite differences, in our DFT code, 8 runs (155 atoms): 140 to 189 s each on one H100.", "single points in r²SCAN, HSE06, DD-PBE0, HISS, with the search for lower states, in our DFT code, 2 runs (155 atoms): 52 to 55 s each on one H100."]}